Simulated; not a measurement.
{"formula": "Be", "space_group": "P6_3/mmc", "property": "relaxed structure and ground state", "method": {"name": "r²SCAN+D4", "program": "dft", "in_general": "The crystal is relaxed with density functional theory in a plane-wave PAW code, using r²SCAN+D4, with spin. That is r²SCAN, a meta-GGA functional, with the D4 correction for dispersion forces. DFT starts from a learned potential's guess (PET-MAD or PET-OMat) where that lies near the starting structure, and from the starting structure too where the guess goes far. A few collinear magnetic orders are tried wherever a moment survives, and the relaxation keeps the starting symmetry unless such an order lowers it. All this is at 0 K, for perfectly ordered crystals, without zero-point energy, spin–orbit coupling or a Hubbard U. D4 adds an attraction between pairs of atoms, whose strength goes by their elements, their numbers of neighbours and their estimated charges, and a term for triples. For many elements the pairs' strength can change abruptly with the number of neighbours, which put steps of up to 40 meV per atom in the energies of their measured crystals as we scaled the cells. Such steps turned up with Be, Na, Mg, K, Ca, Cr, Mn, Fe, Co, Ni, Rb, Sr, Tc, Ru, Pd, In, Sn, Cs, Ba, Eu, Re, Os, Tl and Pb, though seldom with some of them. Smaller ones, of up to about 7 meV per atom, also turned up with some of the other elements, most often Mo and W."}, "notes": ["The dispersion term of r²SCAN+D4 can change abruptly with an atom's number of neighbours. As we scaled measured crystals' cells, this put steps of up to 23 meV per atom in the energies of some with Be. We didn't check this crystal or its elements' references for such a step. One could make its cell and energy wrong."], "structure": {"cell": {"a": 2.256, "c": 3.564}, "sites": [["Be", "2c", "1/3", "2/3", 0.25]], "relaxed_in": "r²SCAN+D4", "starting_structure": "a measured one from the Crystallography Open Database", "before_relaxation": {"space_group": "P6_3/mmc", "cell": {"a": 2.285, "c": 3.584}, "sites": [["Be", "2c", "1/3", "2/3", 0.25]]}}, "values": {"volume_Å3_per_atom": 7.85, "density_g_per_cm3": 1.91, "formation_energy_eV_per_atom": 0.0, "band_gap_eV": 0.0, "magnetic_order": "none"}, "measured": ["Measured at an unlisted temperature: a = 2.285 Å and c = 3.584 Å (Acta Crystallographica, Section B 40, 169, 1984; COD 9017314). The relaxed volume is 3.1% smaller."], "notes_on_the_results": {"notes": ["Relaxed Be: space group P6_3/mmc, 2 atoms in the primitive cell, 7.85 Å³ per atom, 1.91 g/cm³", "Neighbours: Be has 12 Be (6 at 2.21 and 6 at 2.26 Å) [anticuboctahedron].", "Formation energy: 0.000 eV per atom, from hcp Be (space group P6_3/mmc).", "Magnetism: no moments survive from a start with parallel spins.", "Band gap (r²SCAN+D4): none, so it is a metal. The density of states at the Fermi level, averaged over about 0.1 eV, is 0.06 per eV per atom."]}, "run_times": {"this_calculation": ["r²SCAN+D4 single point (2 atoms, 700 k-points, spin-polarised): 4 s on 4 vCPUs (Intel Xeon).", "r²SCAN+D4 relaxation, 2 runs (2 atoms, 4 steps): 7 s (6,776 k-points) and 13 s (15,979 k-points) on 4 vCPUs (Intel Xeon).", "r²SCAN+D4 single point with band energies (2 atoms, 3,179 k-points, bands at 870 k-points): 4 s on 4 vCPUs (Intel Xeon).", "Together these used 1.9 vCPU-minutes."]}}